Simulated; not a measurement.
{"fragment": "cyclo[CH(SiCl3)CHCHCHCH]", "formula": "SiC5H5Cl3", "face": "TaSi₂(10-12)", "about": "Part of a network of reactions for the thermal atomic layer deposition of TaSi2 on itself. The slab was cut from the crystal at rev-vdW-DF2's lattice (a = 4.800, c = 6.586 Å), and is 7.6 Å thick, with its lowest 52% of atoms held and Si outermost. In rev-vdW-DF2 it had the lowest surface energy of 24 endings of 6 low-index faces that aren't polar, each in its smallest cell, at chemical potentials midway between those of the film's equilibria with its two neighbouring solids. In rev-vdW-DF2's tests of this slab with Cl, CO and an adatom, a finer k-mesh than the energies' moved an energy of adsorption by up to 0.009 eV (0.6%), a wider cell (where the site was the same) by 0.01 eV (0.7%), and more held layers by 0.06 eV (3.8%), where the percentages are of those energies' mean size.", "method": "Plane-wave PAW DFT. rev-vdW-DF2 made the structures and vibrations, from starts that learned potentials proposed, and r²SCAN+rVV10, optB88-vdW and RPBE are single points on those structures. optB88-vdW is close kin to rev-vdW-DF2, so their agreement shows little, and RPBE has no dispersion, so it binds large fragments too weakly. A star marks what is adsorbed. Each fragment is alone in its cell on a clean face, where a film that grows is crowded and rough. Energies are electronic, with no zero-point energy unless they say so. The slab is Ta27Si60, with its lowest 45 atoms held, in a cell of 1.53 nm² by 25 Å, with a dipole correction. Its k-mesh is 2×2 shifted for structures and 3×3 shifted for energies, which are extrapolated from a Gaussian smearing of 0.2 eV. Each energy had a search for lower electronic states. rev-vdW-DF2's also tested for a magnet, and the other methods have spin only where it found one. Free molecules and solids were relaxed in rev-vdW-DF2 too, in cells and meshes of their own, and each method has one cutoff for them and the slab. Atoms count as bonded within 1.22 times the sum of their covalent radii plus 0.1 Å, and hollows of different stacking aren't told apart. Wavenumbers are with the slab held still, so by the reduced mass the stretch of a bond to one of its atoms is too low, by up to about half where that atom is much the lighter.", "search": "The learned potential PET-MAD relaxed 112 starts, which were made by bringing the free molecule down onto the face, so a form that lies behind a barrier isn't among them. It then tried 96 changes to the lowest. Another learned potential relaxed 144 more starts. DFT relaxed 4 of the proposed structures.", "known_errors": ["Against 9 binding energies of H, O and small molecules on Ru, Rh and Ir, derived from measurements, the mean absolute error was 0.33 eV (29% of the mean size) in rev-vdW-DF2, 0.49 (43%) in r²SCAN+rVV10, 0.33 (29%) in optB88-vdW and 0.29 (25%) in RPBE. In rev-vdW-DF2, all of them were too strong. RPBE's error is mostly that of NH₃ and two alkanes, which it binds too weakly or not at all. In rev-vdW-DF2, 7 differences between them of over 0.2 eV (0.61 on average) were 25% off, and 100% had the right sign. So rev-vdW-DF2 missed our pass mark (0.2 eV and 25%, with differences under 50% off and 85% right in sign). Trends between faces are barely tested. No measured case had a halogen, a precursor or a large ligand, or was on Mo or a compound.", "A random 75 early fragments were searched again, about three times as hard and from another seed. In rev-vdW-DF2 that found a state over 0.1 eV lower (3% of a mean formation energy) in 6 of them, by at most 0.8 eV. The larger ones among them had had about 50 to 65 starts on PET-MAD, where later ones have 112."], "adsorption_energy_eV": {"reaction": "cyclo[CH(SiCl3)CHCHCHCH](g) → cyclo[CH(SiCl3)CHCHCHCH]*", "rev-vdW-DF2": -1.3, "r²SCAN+rVV10": -1.48, "optB88-vdW": -1.28, "RPBE": 0.07, "range": "1.55 eV, 150% of their mean size (0.20 eV without RPBE)", "signs": "differ, but only by RPBE's"}, "formation_energy_eV": {"reaction": "3 HCl(g) + SiH4(g) + 5 CH4(g) → cyclo[CH(SiCl3)CHCHCHCH]* + 11 H2(g)", "rev-vdW-DF2": 2.14, "r²SCAN+rVV10": 2.6, "optB88-vdW": 2.04, "RPBE": 4.58, "range": "2.54 eV, 89% of their mean size (0.56 eV without RPBE)", "signs": "agree"}, "desorption": {"about": "Whole, by detailed balance with an ideal gas, assuming that every collision sticks with no barrier, on 15 sites a nm². It may react sooner. The adsorbate's atoms vibrate harmonically on a rigid slab, with imaginary modes and those under 50 cm⁻¹ raised to that, which understates the entropy of what is loosely bound.", "°C": [200, 300, 400], "rev-vdW-DF2_zero_point_change_on_adsorbing_eV": 0.02, "free_energy_of_adsorption_at_10_Pa_eV": {"rev-vdW-DF2": [0.21, 0.52, 0.83], "r²SCAN+rVV10": [0.03, 0.34, 0.64], "optB88-vdW": [0.23, 0.54, 0.85]}, "log10_rate_constant_per_s": {"rev-vdW-DF2": [6.0, 8.3, 9.9], "r²SCAN+rVV10": [4.1, 6.7, 8.5], "optB88-vdW": [6.2, 8.5, 10.0], "range": [2.1, 1.8, 1.5]}, "unbound_at_this_structure_or_too_weakly_bound_for_a_rate_in": ["RPBE"]}, "in_rev-vdW-DF2": {"bonded": "C to 1 Si (×2); C to 1 Ta (×2)", "bonds_to_the_slab_Å": {"C7–Si(s)": [1.93], "C9–Ta(s)": [2.57], "C11–Ta(s)": [2.54], "C13–Si(s)": [1.96]}, "own_bonds_Å": {"Cl1–Si2": 2.05, "Si2–Cl3": 2.05, "Si2–Cl4": 2.05, "Si2–C5": 1.86, "C5–C7": 1.56, "C7–C9": 1.51, "C9–C11": 1.38, "C5–C13": 1.56, "C11–C13": 1.5}, "bader_charge_e": -1.34, "bader_charges_e": {"Cl1": -0.73, "Si2": 2.81, "Cl3": -0.73, "Cl4": -0.73, "C5": -0.68, "C7": -0.59, "C9": -0.17, "C11": -0.16, "C13": -0.56}, "work_function_eV": {"clean": 4.94, "with_it": 4.83}, "d_band_centre_of_the_bonded_atoms_when_clean_eV": 0.62, "largest_move_of_a_slab_atom_Å": 0.31, "wavenumbers_cm-1": "17 24 29 82 88 97 149 162 175 206 229 278 285 390 439 554 565 570 623 691 717 737 758 835 884 901 930 986 1019 1058 1073 1154 1167 1193 1227 1286 1450 2870 2930 2949 3085 3114", "poses_and_their_eV_above_it_on_the_structures_mesh": [["C to 1 Si (×2); C to 1 Ta (×2)", 0.0], ["C to 1 Si (×2); C to 1 Ta (×2)", 0.05], ["C to 1 Si (×2)", 0.29]], "structure_Å": "Cl1 0.00 0.00 4.06; Si2 -1.33 1.55 3.84; Cl3 -3.23 0.87 4.20; Cl4 -0.88 3.02 5.20; C5 -1.21 2.20 2.10; H6 -1.44 1.30 1.48; C7 0.22 2.76 1.78; H8 0.99 2.49 2.52; C9 -0.01 4.25 1.67; H10 0.80 4.97 1.82; C11 -1.36 4.57 1.69; H12 -1.76 5.57 1.82; C13 -2.23 3.35 1.82; H14 -3.00 3.46 2.60; Si(s) 0.71 2.41 -0.04; Ta(s) -0.74 4.57 -0.77; Si(s) -3.10 3.19 0.08"}, "run_times": ["a search for a fragment's poses with the learned potential PET-MAD (101 atoms): 864 s on 16 vCPUs (Intel Xeon).", "relaxations with a learned potential, and not DFT (101 atoms): 34 s on one shared H100.", "rev-vdW-DF2 relaxation of a slab, 5 runs (87 to 101 atoms): 36 to 820 s each on 16 vCPUs (AMD EPYC, Intel Xeon).", "rev-vdW-DF2 single point on a slab, with a search for lower electronic states, 3 runs (87 to 101 atoms): 24 to 404 s each on 16 vCPUs (AMD EPYC, Intel Xeon).", "r²SCAN+rVV10 single point on a slab, with a search for lower electronic states, 2 runs (87 to 101 atoms): 135 to 317 s each on 16 vCPUs (AMD EPYC, Intel Xeon).", "optB88-vdW single point on a slab, with a search for lower electronic states, 2 runs (87 to 101 atoms): 43 to 97 s each on 16 vCPUs (AMD EPYC).", "RPBE single point on a slab, with a search for lower electronic states, 2 runs (87 to 101 atoms): 48 to 199 s each on 16 vCPUs (AMD EPYC).", "rev-vdW-DF2 force constants of an adsorbate by finite differences in the DFT code, 3 runs (101 atoms): 486 to 1,068 s each on 16 vCPUs (AMD EPYC, Intel Xeon)."]}